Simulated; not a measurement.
{"formula": "Mg(OH)2", "space_group": "P-3m1", "property": "large polarons", "method": {"name": "r²SCAN+rVV10, by Fröhlich's model and Feynman's solution of it, from the band masses, the Born charges and the vibrations at Γ, with the response to a field in r²SCAN", "program": "dft", "known_error": "In our tests on six simple semiconductors and halides, the electrons' coupling lay within 20% of the value that follows from measurements in five (listed by Devreese, arXiv:cond-mat/0004497) and was half of it in CuCl (whose measured phonon we took from memory), and holes, edges of d or f bands and compounds of Pb, Bi or Po weren't tested."}, "notes": ["Masses are in electron masses, at the polar phonons' energy from each band edge, and α is the Fröhlich coupling. The model leaves out short-range forces, which can trap a carrier whatever its α.", "The remaining notes are on the crystal's structure and ground state.", "The gap in r²SCAN+rVV10 is typically 20 to 30% too narrow, by our tests."], "caution": "Some of these results are doubtful; see the notes after them.", "values": {"electron_frohlich_coupling": 2.12, "electron_polaron_binding_meV": 192, "electron_polaron_mass_m_e": 0.69, "hole_frohlich_coupling": 5.55, "hole_polaron_binding_meV": null, "hole_polaron_mass_m_e": null, "mean_longitudinal_polar_phonon_meV": 88}, "structure": {"cell": {"a": 3.134, "c": 4.612}, "sites": [["Mg", "1a", 0, 0, 0], ["O", "2d", "1/3", "2/3", 0.2249], ["H", "2d", "1/3", "2/3", 0.4333]], "relaxed_in": "r²SCAN+rVV10", "starting_structure": "a measured one from the Crystallography Open Database"}, "ground_state": {"method": "r²SCAN+rVV10", "program": "dft", "energy_above_hull_meV_per_atom": 0, "magnetic_order": "none"}, "notes_on_the_results": {"notes": ["ε∞ is 2.53 and ε₀ is 7.35, and 1/ε∞ − 1/ε₀, as a mean over directions, is 0.253. The longitudinal polar modes that screen most lie between 79 and 94 meV.", "Electrons, at Γ: the conductivity mass is 0.45, and α uses ⟨√m⟩² = 0.46. Summed over the polar modes, α is 2.12, and with a mean phonon of 88 meV the length √(ħ/2mω) is 9.7 Å. The polaron is bound by 192 meV, and its mass is 0.69.", "Holes, at Γ: the conductivity mass is 4.1, and α uses ⟨√m⟩² = 3.1, over 2 bands. Summed over the polar modes, α is 5.55, and with a mean phonon of 88 meV the length √(ħ/2mω) is 3.7 Å. The polaron is bound by 539 meV, and its mass is 32. With the band's anisotropy, the coupling is taken to add to the polaron's mass as α = 6.20 would in a round band. The bands' mixing, which is left out, would make the polaron heavier. By direction and band, the masses run from about 0.52 to 10 or more, so one mass stands for them only roughly. The polaron's binding and mass count as no value, since so strongly coupled a carrier may well trap itself and hop, which a large polaron's model doesn't describe.", "The remaining notes are on the crystal's structure and ground state.", "Learned potentials relaxed some other structures of this formula and put them higher, and DFT didn't calculate them, so one may still be lower."]}, "run_times": {"this_property": ["r²SCAN+rVV10 finite-difference Γ-point phonons with their ground state (5 atoms, 288 k-points): 17 s on 4 vCPUs (Intel Xeon).", "r²SCAN DFPT permittivity and Born charges with their ground state (5 atoms, 288 k-points, further k-points of its own for the field's response): 7 s on 4 vCPUs (AMD EPYC).", "r²SCAN+rVV10 single point with band energies (5 atoms, 288 k-points, bands at 56 k-points): 5 s on 4 vCPUs (Intel Xeon).", "Together these used 1.9 vCPU-minutes."]}}